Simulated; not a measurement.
{"formula": "Ni3TeO6", "space_group": "R3", "property": "lattice thermal conductivity", "of": {"temperature_K": 300}, "method": {"name": "the phonons' Boltzmann equation with three-phonon, four-phonon and isotope scattering but none by spins, and wave-like tunnelling between branches, on forces from r²SCAN+U", "program": "The DFT code, phono3py 4.13 and FourPhonon 1.3, with our own scripts for the force constants", "known_error": "In our test of r²SCAN near 300 K on 44 crystals that are bonded in three dimensions, it lay typically 13% above single crystals' measured values and 50% above polycrystals', and one in ten was off by a factor of 2. None of those was a metal or a magnet, or held hydrogen."}, "notes": ["The crystal is taken as perfectly ordered, and any mixing of its elements on one kind of site, as in a solid solution, would usually lower the conductivity, and greatly if their masses differ widely.", "The conductivity is a mean over directions, for the perfect lattice as it is at 0 K, whether or not that survives to this temperature.", "The force constants were fitted to the forces in 70 randomly displaced supercells, with Born charges found by perturbation theory with PBEsol+U, on the crystal as relaxed in that, with a U of 6.2 eV on Ni.", "The forces are those of the antiferromagnetic state that was calculated, at 0 K. Heat that the spins carry is left out, and so is their scattering of phonons. That scattering would lower the lattice's part, above all where the spins are disordered. In our test at 300 K, MnF₂, MnO and MnTe, and NiO and Fe₂O₃ with a U, came out at 0.7 to 1.4 times their measured conductivities, but Cr₂O₃ at 3.4 times.", "The strongest bonds set the cubic forces' share, which says little of a loosely held atom.", "The carriers' medians are weighted by the heat that each mode carries, and that of the free path needn't be the product of the other two. These medians follow whichever modes still carry the heat, so more scattering can raise them.", "Branches are counted from the lowest at each wavevector.", "The phonons' mesh has 1,089 wavevectors, and a listed mode's share of the heat is that of all its equivalent wavevectors together. The modes nearest Γ also stand for the longer waves that the mesh misses, so their shares, and those of the lowest frequencies, depend on the mesh.", "Tunnelling between branches is in the conductivity, and is left out of the shares of the heat and of the medians.", "The grains' walls are taken to scatter every phonon. The values by axis within one grain have the bulk crystal's tunnelling.", "An element's sites are numbered in the order in which the structure lists them.", "The heat capacity and the diffusivity too are the vibrations' alone.", "Wavevectors q are in the reciprocal axes of the conventional cell.", "The values leave out spin–orbit coupling.", "The remaining notes are on the crystal's structure and ground state.", "In our tests on oxides of divalent Mn or Ni, the gap in r²SCAN with a U was mostly too narrow, by up to 1.8 eV.", "r²SCAN+U can choose the wrong magnetic order, or give one to a crystal that really has none."], "values": {"conductivity_W_per_m_K": 13, "conductivity_by_axis_W_per_m_K": {"a": 13, "b": 13, "c": 13}, "isotopically_pure_conductivity_W_per_m_K": 13, "conductivity_in_100_nm_grains_W_per_m_K": 7.2, "conductivity_by_axis_within_one_100_nm_grain_W_per_m_K": {"a": 7.3, "b": 7.3, "c": 7.0}, "frequency_below_which_heat_is_carried_in_100_nm_grains_cm-1": {"50%": 102, "90%": 189}, "percent_of_heat_by_the_lowest_three_branches_in_100_nm_grains": 84, "lattice_thermal_diffusivity_mm2_per_s": 4.3, "isochoric_heat_capacity_MJ_per_m3_K": 2.99, "heat_carriers": {"median_free_path_nm": 64, "median_speed_km_per_s": 3.6, "median_lifetime_ps": 16, "percent_of_heat_capacity_that_carries_half_the_heat": 0.76}, "frequency_below_which_heat_is_carried_cm-1": {"50%": 77, "90%": 150}, "percent_of_heat_by_frequency_cm-1": {"0 to 40": 17, "40 to 60": 21, "60 to 80": 13, "80 to 100": 15, "100 to 120": 12, "120 to 140": 9, "140 to 160": 4, "160 to 180": 2, "180 to 200": 2, "over 200": 5}, "percent_of_heat_by_branch": {"1": 24, "2": 36, "3": 32, "4": 2, "5": 1, "6": 1, "7 to 30": 5}, "modes_that_carry_the_most_heat": [{"branch": 3, "at": "q = (1/11, 0, 0)", "equivalent_wavevectors": 6, "frequency_cm-1": 48, "speed_km_per_s": 6.9, "lifetime_ps": 59, "percent_of_heat": 7.8}, {"branch": 2, "at": "q = (1/11, 0, 1/3)", "equivalent_wavevectors": 6, "frequency_cm-1": 39, "speed_km_per_s": 3.6, "lifetime_ps": 100, "percent_of_heat": 4.0}, {"branch": 3, "at": "q = (0, 0, 1/3)", "equivalent_wavevectors": 2, "frequency_cm-1": 53, "speed_km_per_s": 6.4, "lifetime_ps": 71, "percent_of_heat": 3.7}, {"branch": 1, "at": "q = (1/11, 0, 0)", "equivalent_wavevectors": 6, "frequency_cm-1": 25, "speed_km_per_s": 3.7, "lifetime_ps": 77, "percent_of_heat": 2.9}, {"branch": 2, "at": "q = (1/11, 0, 0)", "equivalent_wavevectors": 6, "frequency_cm-1": 26, "speed_km_per_s": 3.7, "lifetime_ps": 74, "percent_of_heat": 2.8}, {"branch": 1, "at": "q = (0, 1/11, 1/3)", "equivalent_wavevectors": 6, "frequency_cm-1": 39, "speed_km_per_s": 3.6, "lifetime_ps": 67, "percent_of_heat": 2.5}, {"branch": 2, "at": "q = (0, 1/11, 1/3)", "equivalent_wavevectors": 6, "frequency_cm-1": 40, "speed_km_per_s": 3.7, "lifetime_ps": 62, "percent_of_heat": 2.4}, {"branch": 3, "at": "q = (1/11, 1/11, 0)", "equivalent_wavevectors": 6, "frequency_cm-1": 82, "speed_km_per_s": 6.6, "lifetime_ps": 21, "percent_of_heat": 2.1}], "heat_capacity_weighted_anharmonic_linewidth_percent_of_frequency": 1.2, "cubic_forces_at_classical_thermal_displacements_percent_of_harmonic": 14, "four_phonon_percent_of_heat_carrying_phonons_scattering": 3, "tunnelling_percent_of_conductivity": 1}, "structure": {"cell": {"a": 5.117, "c": 13.805}, "sites": [["Ni", "3a", 0, 0, 0], ["Ni", "3a", 0, 0, 0.2026], ["Ni", "3a", 0, 0, 0.4933], ["Te", "3a", 0, 0, 0.694], ["O", "9b", 0.0309, 0.6916, 0.7641], ["O", "9b", 0.0406, 0.3706, 0.2694]], "relaxed_in": "r²SCAN+U (U = 2.4 eV on Ni)", "starting_structure": "a measured one from the Crystallography Open Database"}, "ground_state": {"method": "r²SCAN+U", "program": "dft", "energy_above_hull_meV_per_atom": 0, "magnetic_order": "antiferromagnetic"}, "notes_on_the_results": {"notes": ["The conductivity would be 3% higher without four-phonon scattering, and unchanged in the relaxation-time approximation.", "Our own correction for the longest sound waves, which phono3py's mesh samples poorly, gives 13% of the conductivity.", "By the fitted force constants, the lowest optical mode at Γ is 174 cm⁻¹, moving the atoms mostly along c, with 80% of its kinetic energy on Ni (34% on Ni1 and 28% on Ni2) and 17% on Te; and the lowest mode of the waves that double the cell, at q = (0, 0, 3/2), is 109 cm⁻¹, moving the atoms mostly perpendicular to c, with 47% of its kinetic energy on Te, 32% on Ni (24% on Ni1) and 22% on O (13% on O1).", "A separate calculation of its harmonic spectrum, by frozen waves, found no imaginary mode at its own wavevectors."]}, "run_times": {"this_property": ["Drawing of randomly displaced supercells: 2 s on 4 vCPUs (AMD EPYC).", "r²SCAN+U single point, 74 runs (spin-polarised): from 15 s (60 atoms, 6 k-points) to 83 s (60 atoms, 2×2×2 k-mesh) on 16 vCPUs, summing to 50 min.", "PBEsol+U single point (20 atoms, 49 k-points, spin-polarised): 16 s on 4 vCPUs (AMD EPYC).", "PBEsol+U single point (20 atoms, 242 k-points, spin-polarised): 14 s on 16 vCPUs (AMD EPYC).", "PBEsol+U relaxation (20 atoms, 49 k-points, spin-polarised, 5 steps): 10 s on 16 vCPUs (AMD EPYC).", "PBEsol+U single point with band energies, 3 runs (20 atoms, 242 k-points, spin-polarised): from 18 s (bands at 18 k-points) to 31 s (bands at 47 k-points) on 16 vCPUs (AMD EPYC), summing to 67 s.", "PBEsol+U DFPT permittivity and Born charges with their ground state (20 atoms, 81 k-points, 200-point k-mesh for the field's response in a reduced basis, spin-polarised): 4.2 min on 16 vCPUs (AMD EPYC).", "phono3py and FourPhonon, phonon Boltzmann transport with three-phonon scattering and randomly sampled four-phonon processes, after a fit of force constants to given forces (10 atoms, 1,089 three-phonon q-points): 5.9 min on 16 vCPUs (AMD EPYC).", "Together these used 16 vCPU-hours."]}}